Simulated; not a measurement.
{"formula": "CoGaBrCl4", "space_group": "P-1", "property": "effective masses", "method": {"name": "r²SCAN+U+rVV10 without spin–orbit coupling or phonons, as the bare bands' conductivity masses, averaged over each edge's carriers at 300 K", "program": "The DFT code and BoltzTraP2 26.3.1"}, "notes": ["A carrier's mass is the harmonic mean over directions.", "The distance to the next band is the least at one k-point, among the states within 0.1 eV of the edge.", "The moments are held in their order, which a real crystal may have lost at 300 K. Another order, even of nearly the same energy, can halve or double a heavy mass.", "Values are capped at 50 mₑ. A heavier mass is only rough, and the interpolation's noise can make it far too light.", "These masses can depend strongly on the U, and with the same U two codes differed by a quarter in one of our tests. Real carriers in such a crystal may hop as small polarons, which are left out.", "The remaining notes are on the crystal's structure and ground state.", "In our tests on five chlorides and bromides, the gap in r²SCAN with a U was up to 1.5 eV too narrow.", "r²SCAN+U+rVV10 can choose the wrong magnetic order, or give one to a crystal that really has none.", "With a U, an order of the d orbitals can distort a crystal far more than it really does."], "caution": "Some of these results are doubtful; see the notes after them.", "values": {"electron_mass_mₑ": "over 50", "electron_masses_by_direction_mₑ": {"at 10° from the normal to the ab plane": "over 50", "at 22° from [1−10]": "over 50", "at 13° from b": "over 50"}, "electron_density_of_states_mass_mₑ": 21, "effective_density_of_conduction_states_at_300_K_per_cm3": 2.4e+21, "distance_to_the_next_conduction_band_of_its_spin_eV": 0.0, "hole_mass_mₑ": 2.3, "hole_masses_by_direction_mₑ": {"at 7° from [1−10]": 0.87, "at 7° from [110]": 6.7, "normal to the ab plane": "over 50"}, "hole_density_of_states_mass_mₑ": 4.6, "effective_density_of_valence_states_at_300_K_per_cm3": 2.5e+20, "distance_to_the_next_valence_band_of_its_spin_eV": 0.18}, "structure": {"cell": {"a": 6.748, "b": 6.807, "c": 9.732, "alpha": 71.33, "beta": 72.33, "gamma": 62.59}, "sites": [["Co", "2i", 0.0294, 0.4914, 0.1588], ["Ga", "2i", 0.4432, 0.8708, 0.3157], ["Br", "2i", 0.0935, 0.7302, 0.9206], ["Cl", "2i", 0.1827, 0.2649, 0.6788], ["Cl", "2i", 0.2714, 0.7777, 0.5333], ["Cl", "2i", 0.345, 0.2484, 0.2681], ["Cl", "2i", 0.4123, 0.7714, 0.1391]], "relaxed_in": "r²SCAN+U+rVV10 (U = 2.3 eV on Co)", "starting_structure": "a calculated one from the Alexandria database"}, "ground_state": {"method": "r²SCAN+U+rVV10", "program": "dft", "energy_above_hull_meV_per_atom": 50, "magnetic_order": "antiferromagnetic"}, "notes_on_the_results": {"notes": ["Electrons: 71 mₑ at 10° from the normal to the ab plane, 150 at 22° from [1−10] and 210 at 13° from b, with a harmonic mean of 120. Their density-of-states mass, with all bands and valleys, is 21.1 mₑ. At the edge's own wavevector, the next band of its spin lies 0.04 eV higher. Among the states within 0.1 eV of the edge, that vertical distance falls to zero.", "Holes: 0.87 mₑ at 7° from [1−10], 6.65 at 7° from [110] and 920 normal to the ab plane, with a harmonic mean of 2.30. Their density-of-states mass, with all bands and valleys, is 4.57 mₑ. At the edge's own wavevector, the next band of its spin lies 0.38 eV lower. Among the states within 0.1 eV of the edge, that vertical distance falls to about 0.18 eV.", "The magnetic cell is twice as large as the crystal's primitive cell. That folds the bands, so the next band can be the same one, brought from another wavevector.", "The remaining notes are on the crystal's structure and ground state.", "The crystal's relaxation began in space group C2/m with 14 atoms in the primitive cell, and didn't keep that symmetry."], "on_the_method": {"known_error": "We have no test on magnets or on bands as narrow as its electrons', whose masses depend strongly on the functional and the U, and whose real carriers often hop as small polarons."}}, "run_times": {"this_property": ["r²SCAN+U+rVV10 single point with band energies, 9 runs (28 atoms, 64 k-points, spin-polarised): from 51 s (bands at 72 k-points) to 5.8 min (bands at 268 k-points) on 16 vCPUs, summing to 25 min.", "BoltzTraP2, band interpolation and Boltzmann transport (28 atoms, 18 bands, 631 irreducible k-points): 25 s on 4 vCPUs (Intel Xeon).", "Together these used 6.8 vCPU-hours."]}}